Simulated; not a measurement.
{"film": "hydrogenated amorphous silicon carbonitride (SiCN:H) with 39% H", "guest": "Nb", "charge": "0", "method": "Plane-wave PAW DFT in our DFT code, at Γ, in fixed periodic cells with one added atom of the guest. Many starts were proposed by a learned potential, and r²SCAN found every structure here, with a cutoff of 330 eV, coarse grids and a held total spin. Energies are single points at those structures, with a free spin and the program's search for lower electronic states, in r²SCAN, r²SCAN+rVV10 and PBEsol at 570 eV, and in HSE06 and DD-PBE0 at 510 eV. (The cutoffs are smooth, and the program's warnings quote their upper ends, 10% higher.) Another method may prefer another site, spin or path than r²SCAN's. DD-PBE0 is PBE0 with 1/ε∞ of exact exchange, here 0.3. A full shell with a wide gap was tested for a magnetic state only in r²SCAN. There is no spin–orbit coupling, and no thermal or zero-point term. A cell's highest filled and lowest empty Kohn–Sham levels are given where they lie at the guest, shifted for its images, which can put them outside the gap.", "cells": "The film is modelled by 5 periodic cells, with no surface, which were chosen from 12 for a low energy and a wide gap. Each was built from chosen groups, with no dangling bond, by Wooten, Winer and Weaire's bond switching on our own rough springs, at a chosen 1.9 g/cm³, so its chemistry is assumed, and a deposited film has more defects. The learned potential PET-MAD-S 1.6 then relaxed each, with or without a brief anneal, and kept whichever of 50 or more local disturbances lowered it, and r²SCAN+rVV10 relaxed it to zero stress. This record uses 4 of them.", "check_against_measurements": "This film and charge haven't been checked. In the method's main check, which it missed, singly charged ions' barriers in SiO₂ and As₂Se₃ were about a quarter too low. Six looser comparisons were from 56% too low to 31% too high, and four disputed or doubtful measurements were missed by factors of 2 to 9.", "known_errors": "Cells' barriers scatter by a median 21% of their mean. A missed chain leaves a barrier too high, and a missed site too low. Searched twice as hard from another seed, 11 barriers under 2.8 eV moved by a mean of 7% (37% at worst). Higher ones are usually too high: 11 moved by a mean of 12% (39% at worst), mostly downwards. The RPA, at r²SCAN's structures, differed from 113 full shells' barriers by a mean of 4%, and VASP's r²SCAN from 14 barriers by 1%. In cells four times as large, 9 barriers at charge +1 moved by a mean of 1.4%, and 3 other saddles weren't found again. Real films have rarer and deeper traps, and other defects, than a few small cells do.", "film_alone": {"atoms_in_a_cell": {"Si": 36, "N": 22, "C": 28, "H": 54}, "density_g_per_cm3": 1.89, "r²SCAN_permittivity_at_Γ_as_a_median_of_three_cells": {"static": 4.92, "optical": 3.31}, "gap_at_Γ_eV": {"r²SCAN": 4.04, "r²SCAN+rVV10": 3.95, "PBEsol": 3.52, "HSE06": 4.76, "DD-PBE0": 5.89}}, "definitions": "A cell's barrier is the highest top on the lowest chain of hops found that takes the guest from its lowest site to a site at least 10 Å away, and counts from the lowest site. The search, in r²SCAN, pulled the guest from the low sites in many directions, ran elastic bands between some of them, converged the saddles that mattered, and relaxed to both sides of each. The other methods were run only at the first site and r²SCAN's one or two highest tops, so they can miss their own highest. It's that atom's own barrier, with no field and no other defect. The charge is the whole cell's, and the barrier has no correction for its images. The film's strain energy is that of its atoms as they stand, with the guest taken away, over the untouched film. Its lasting change compares the last site with the first, each emptied and relaxed. Two of the film's atoms count as bonded up to 0.33 Å over their covalent radii's sum, unless both are Si, Ge, B or P and they share two or more N, O or C neighbours. A bond is listed as broken or made only if their distance also changes by over 0.5 Å, and a metal's contacts with metals, Si or Ge aren't listed.", "this_charge's_mean_energy_over_the_stablest_at_mid-gap_eV": {"r²SCAN": 0.0, "HSE06": 0.0}, "mean_barrier_eV": {"r²SCAN": 4.13, "r²SCAN+rVV10": 4.13, "PBEsol": 3.98, "HSE06": 4.21, "DD-PBE0": 4.26}, "methods_spread_percent_of_r²SCAN's": 7, "methods_agree_on_the_cells'_order": true, "rates": {"about": "log₁₀ of the rate a second of such a move, from each method's mean barrier, with an assumed prefactor of 10¹³ a second, no field, and the film and the charge unchanged. An error of 0.2 eV is 1.5 powers of ten at 400 °C.", "100 °C": {"r²SCAN": -42.8, "r²SCAN+rVV10": -42.8, "PBEsol": -40.8, "HSE06": -43.9, "DD-PBE0": -44.5, "r²SCAN's_slowest_and_fastest_cells": [-57.9, -20.7]}, "400 °C": {"r²SCAN": -17.9, "r²SCAN+rVV10": -17.9, "PBEsol": -16.8, "HSE06": -18.5, "DD-PBE0": -18.9, "r²SCAN's_slowest_and_fastest_cells": [-26.3, -5.7]}}, "by_cell": {"cell 1": {"search": "307 pulls (87 of them drawing together atoms of the film that had lost a bond) and 8 bands met 236 sites and 24 converged saddles, in 19,006 force calls, of which the last 7,663 gained little or nothing.", "barrier_eV": {"r²SCAN+rVV10": 4.76, "PBEsol": 4.51, "HSE06": 4.8, "DD-PBE0": 4.82}, "r²SCAN": {"lowest_site": {"film's_bonds_changed": {"broken": {"Si–C": 1, "N–H": 1}}, "neighbours_Å": "H 1.77, N 2.16, C 2.21, N 2.39, N 2.41, Si 2.55, N 2.65", "guest's_Bader_charge_e": 1.68, "cell's_moment_μB": 1.0, "guest's_Hirshfeld_moment_μB": 0.85, "highest_filled_level": {"over_the_film's_valence_edge_eV": 1.78, "share_on_the_guest": 0.62}, "lowest_empty_level": {"over_the_film's_valence_edge_eV": 3.67, "share_on_the_guest": 0.43}, "film's_strain_energy_eV": 8.14, "atoms_within_3.6_Å_of_the_guest_xyz": "H -1.14 1.34 0.23; N 2.04 0.55 0.43; C -0.06 -1.54 -1.59; N 1.04 1.17 -1.81; N -2.24 -0.84 0.29; Si -2.22 0.07 -1.25; N 1.05 -1.60 1.83; H 0.99 -2.27 1.06; H 0.83 -2.18 -1.48; Si 0.44 -0.17 -2.75; H -0.82 0.05 2.68; H -2.25 -1.85 0.12; H 0.50 1.98 -2.12; Si 2.45 -0.51 1.68; Si 2.43 1.64 -0.85; H -1.08 2.32 2.36; Si -3.03 -0.40 1.77; C -1.69 -0.47 3.07"}, "highest_top": {"distance_from_the_lowest_site_Å": 4.6, "film's_bonds_changed_since_then": {"broken": {"Si–H": 2}, "made": {"Si–C": 1, "Si–H": 1}}, "neighbours_Å": "H 1.75, H 1.77, H 1.81, N 2.23, C 2.35, N 2.42, C 2.60, Si 2.65, Si 2.74", "guest's_Bader_charge_e": 1.42, "cell's_moment_μB": 1.0, "guest's_Hirshfeld_moment_μB": 0.57, "highest_filled_level": {"over_the_film's_valence_edge_eV": 0.83, "share_on_the_guest": 0.4}, "lowest_empty_level": {"over_the_film's_valence_edge_eV": 2.07, "share_on_the_guest": 0.38}, "film's_strain_energy_eV": 8.88, "atoms_within_3.6_Å_of_the_guest_xyz": "H 1.49 0.54 0.74; H 1.16 1.24 -0.49; H 0.07 1.49 -1.03; N 1.27 -1.78 -0.42; C -1.16 1.31 -1.50; C -1.49 -1.47 -1.08; N -0.87 1.91 1.20; C -1.12 -1.05 2.10; Si 1.70 -0.76 -1.85; Si -0.32 0.80 2.50; Si -2.40 -1.21 0.57; Si -1.05 -0.21 -2.54; Si -2.31 1.56 0.06; Si -0.14 -2.77 -0.79; H 1.14 0.88 2.72; H 3.03 -0.30 0.78; N 0.47 -0.97 -3.10; N -3.33 0.24 0.55; H 1.34 3.10 0.32; Si -0.25 -2.81 2.14; Si -0.05 3.48 0.65; Si 2.49 -2.47 0.66"}, "hops": [{"top_eV": 3.35, "neighbours_at_the_top_Å": "H 1.75, H 1.90, H 2.11, N 2.17, N 2.38, H 2.54, C 2.73, Si 2.98", "next_site_eV": 1.87, "neighbours_there_Å": "H 1.79, H 1.79, H 2.07, N 2.27, N 2.30, H 2.34", "guest_moves_Å": 3.9, "film's_largest_move_Å": 6.2, "lesser_sites_passed": 8}, {"top_is": "the highest point of a pull or a band, as no saddle converged", "neighbours_at_the_top_Å": "H 1.75, H 1.77, H 1.81, N 2.23, C 2.35, N 2.42, C 2.60, Si 2.65, Si 2.74", "next_site_eV": 2.52, "neighbours_there_Å": "H 1.76, H 2.15, N 2.23, C 2.31, N 2.47, C 2.77", "guest_moves_Å": 1.7, "film's_largest_move_Å": 2.9, "lesser_sites_passed": 2}, {"top_eV": 4.67, "top_is": "the highest point of a pull or a band, as no saddle converged", "neighbours_at_the_top_Å": "H 1.82, C 2.00, N 2.21, Si 2.32, N 2.62, Si 2.63", "next_site_eV": 2.16, "neighbours_there_Å": "H 1.91, H 1.94, N 1.96, C 2.29, N 2.31, N 2.83", "guest_moves_Å": 2.4, "film's_largest_move_Å": 2.6}, {"top_eV": 4.65, "neighbours_at_the_top_Å": "H 1.77, H 1.83, N 2.09, H 2.12", "next_site_eV": 3.24, "neighbours_there_Å": "H 1.75, H 1.76, N 2.06, H 2.12, H 2.16, H 2.35, Si 2.44", "guest_moves_Å": 3.0, "film's_largest_move_Å": 4.8, "lesser_sites_passed": 3}, {"top_eV": 4.74, "neighbours_at_the_top_Å": "H 1.74, H 1.78, H 2.15, H 2.28, Si 2.33, H 2.43, N 2.48, N 2.67", "next_site_eV": 3.02, "neighbours_there_Å": "H 1.76, C 2.17, Si 2.38, N 2.41, C 2.43, N 2.56, N 2.58", "guest_moves_Å": 2.7, "film's_largest_move_Å": 3.2, "lesser_sites_passed": 5}, {"top_eV": 4.15, "neighbours_at_the_top_Å": "H 1.77, C 1.99, N 2.32, Si 2.52, N 2.57, N 2.85", "next_site_eV": 3.99, "neighbours_there_Å": "H 1.80, C 1.96, N 2.38, H 2.41, N 2.59, N 2.73, Si 2.74, C 2.83", "guest_moves_Å": 1.1, "film's_largest_move_Å": 1.1}], "film's_bonds_changed_at_the_end": {"broken": {"Si–C": 3, "Si–H": 1}, "made": {"Si–N": 1, "Si–C": 2, "Si–H": 1}}, "lasting_change_in_the_film_eV": -0.75}}, "cell 2": {"search": "3 paths that a learned potential proposed, 549 pulls (224 of them drawing together atoms of the film that had lost a bond) and 16 bands met 378 sites and 51 converged saddles, in 31,863 force calls, of which the last 7,786 gained little or nothing.", "barrier_eV": {"r²SCAN": 4.01, "r²SCAN+rVV10": 4.07, "PBEsol": 3.68, "HSE06": 4.08, "DD-PBE0": 4.17}, "r²SCAN": {"lowest_site": {"film's_bonds_changed": {"broken": {"N–H": 1, "C–H": 1}}, "neighbours_Å": "H 1.77, H 1.78, N 2.02, H 2.08, C 2.20, N 2.39, N 2.91", "guest's_Bader_charge_e": 1.84, "cell's_moment_μB": 1.0, "guest's_Hirshfeld_moment_μB": 0.76, "highest_filled_level": {"over_the_film's_valence_edge_eV": 1.28, "share_on_the_guest": 0.55}, "lowest_empty_level": {"over_the_film's_valence_edge_eV": 2.69, "share_on_the_guest": 0.54}, "film's_strain_energy_eV": 8.38, "atoms_within_3.6_Å_of_the_guest_xyz": "H -1.02 0.98 -1.07; H 0.78 1.03 -1.23; N 0.84 1.06 1.50; H 1.55 -1.37 -0.24; C -1.97 0.02 0.98; N 0.10 -1.53 1.84; H 1.29 0.03 -2.35; Si 1.13 -2.47 0.80; Si 0.73 -0.12 2.77; N -1.46 -1.87 -1.68; Si -1.68 -1.68 1.80; Si -2.98 0.77 -0.34; Si -1.78 1.35 2.26; H 2.68 1.82 -0.75; H -0.24 3.42 -0.63"}, "highest_top": {"distance_from_the_lowest_site_Å": 9.7, "film's_bonds_changed_since_then": {"broken": {"Si–H": 1, "Si–C": 1, "C–H": 1}, "made": {"Si–H": 2, "Si–N": 1, "C–H": 1}}, "neighbours_Å": "H 1.79, H 1.83, H 1.92, C 2.13, H 2.18, C 2.41, C 2.42, H 2.43", "guest's_Bader_charge_e": 1.79, "cell's_moment_μB": 1.0, "guest's_Hirshfeld_moment_μB": 0.8, "lowest_empty_level": {"over_the_film's_valence_edge_eV": 1.51, "share_on_the_guest": 0.55}, "film's_strain_energy_eV": 12.11, "atoms_within_3.6_Å_of_the_guest_xyz": "H 0.95 -1.49 -0.30; H -0.39 -1.22 1.31; H 0.24 1.65 0.93; C -1.49 -1.13 -1.01; H -2.10 -0.52 -0.27; C 1.46 1.29 -1.42; C 1.90 0.02 1.50; H 1.84 0.26 -1.56; Si 1.67 2.07 0.32; H 1.42 -0.64 2.21; Si 0.59 -2.63 1.02; N -1.01 2.51 -1.22; H 2.80 -0.46 1.11; Si -0.02 1.84 -2.49; H 2.22 0.83 2.16; Si -2.13 -0.46 -2.64; H -3.20 1.17 0.52; H -0.69 2.27 2.51; Si -2.02 -2.90 -0.53; H 2.02 -2.90 0.66"}, "hops": [{"top_eV": 2.29, "neighbours_at_the_top_Å": "H 1.81, H 1.81, H 1.86, N 2.00, N 2.42", "next_site_eV": 1.41, "neighbours_there_Å": "H 1.77, H 1.81, N 1.99, N 2.31, Si 2.52, N 2.73", "guest_moves_Å": 1.5, "film's_largest_move_Å": 2.2, "lesser_sites_passed": 1}, {"top_eV": 3.66, "top_is": "the highest point of a pull or a band, as no saddle converged", "neighbours_at_the_top_Å": "H 1.70, H 1.75, H 2.14, H 2.26, N 2.50, H 2.51, Si 2.59", "next_site_eV": 2.29, "neighbours_there_Å": "H 1.73, H 1.78, H 1.85, H 2.08, N 2.18, Si 2.39, C 2.55", "guest_moves_Å": 2.7, "film's_largest_move_Å": 2.3, "lesser_sites_passed": 1}, {"top_eV": 3.22, "neighbours_at_the_top_Å": "H 1.71, H 1.77, N 2.13, H 2.23, H 2.46", "next_site_eV": 2.12, "neighbours_there_Å": "H 1.75, H 1.82, N 2.37, H 2.40, N 2.43", "guest_moves_Å": 2.4, "film's_largest_move_Å": 2.9, "lesser_sites_passed": 1}, {"top_eV": 3.54, "top_is": "the highest point of a pull or a band, as no saddle converged", "neighbours_at_the_top_Å": "H 1.75, H 1.77, C 2.08, H 2.09, H 2.12, Si 2.40, N 2.62", "next_site_eV": 1.83, "neighbours_there_Å": "H 1.80, H 1.84, C 2.14, N 2.35, H 2.38, H 2.38, N 2.49", "guest_moves_Å": 3.2, "film's_largest_move_Å": 4.0, "lesser_sites_passed": 8}, {"top_eV": 3.75, "neighbours_at_the_top_Å": "H 1.76, H 1.78, H 1.79, H 2.00, H 2.23, C 2.63, N 2.81", "next_site_eV": 2.86, "neighbours_there_Å": "H 1.76, H 1.81, H 1.81, H 2.04, C 2.09, H 2.30, C 2.50, N 2.75", "guest_moves_Å": 4.2, "film's_largest_move_Å": 4.5, "lesser_sites_passed": 5}, {"top_eV": 4.01, "neighbours_at_the_top_Å": "H 1.79, H 1.83, H 1.92, C 2.13, H 2.18, C 2.41, C 2.42, H 2.43", "next_site_eV": 3.52, "neighbours_there_Å": "H 1.74, H 1.80, H 2.09, C 2.12, H 2.15, C 2.33", "guest_moves_Å": 0.7, "film's_largest_move_Å": 3.5, "lesser_sites_passed": 2}], "film's_bonds_changed_at_the_end": {"broken": {"Si–H": 1, "Si–C": 1, "C–H": 1}, "made": {"Si–H": 2, "Si–N": 1, "C–H": 1}}, "lasting_change_in_the_film_eV": -1.71}}, "cell 3": {"search": "5 paths that a learned potential proposed, 212 pulls (74 of them drawing together atoms of the film that had lost a bond) and 4 bands met 194 sites and 23 converged saddles, in 13,658 force calls, of which the last 4,247 gained little or nothing.", "barrier_eV": {"r²SCAN": 2.5, "r²SCAN+rVV10": 2.48, "PBEsol": 2.63, "HSE06": 2.57, "DD-PBE0": 2.63}, "r²SCAN": {"lowest_site": {"film's_bonds_changed": {"broken": {"Si–N": 1, "Si–C": 1, "N–H": 1}, "made": {"Si–H": 1}}, "neighbours_Å": "N 1.96, H 2.04, N 2.09, H 2.16, C 2.23, N 2.88", "guest's_Bader_charge_e": 1.83, "cell's_moment_μB": 1.0, "guest's_Hirshfeld_moment_μB": 0.79, "highest_filled_level": {"over_the_film's_valence_edge_eV": 1.47, "share_on_the_guest": 0.62}, "lowest_empty_level": {"over_the_film's_valence_edge_eV": 2.73, "share_on_the_guest": 0.42}, "film's_strain_energy_eV": 9.33, "atoms_within_3.6_Å_of_the_guest_xyz": "N 1.38 -0.88 1.06; H -0.53 -0.62 -1.87; N 1.48 1.20 -0.86; H -1.07 1.79 -0.54; C -2.14 -0.54 0.27; Si -0.67 2.17 0.91; H -1.96 -1.41 0.93; Si 0.42 -1.82 -2.14; N 0.26 -2.79 -0.69; H -2.69 -0.92 -0.59; Si 1.47 -2.48 0.53; H -2.82 0.11 0.83; H -0.20 2.61 -2.03; Si 2.49 0.67 -2.13; Si 2.67 -0.33 2.09; H 0.89 0.81 3.22; Si 2.88 1.93 -0.15; C 1.99 -1.03 -2.73; H -1.98 2.61 1.44"}, "highest_top": {"distance_from_the_lowest_site_Å": 2.8, "film's_bonds_changed_since_then": {"broken": {"Si–H": 1}, "made": {"Si–N": 1}}, "neighbours_Å": "H 1.83, N 2.08, C 2.13, H 2.22, N 2.52", "guest's_Bader_charge_e": 1.58, "cell's_moment_μB": 1.0, "guest's_Hirshfeld_moment_μB": 1.42, "highest_filled_level": {"over_the_film's_valence_edge_eV": 1.71, "share_on_the_guest": 0.1}, "lowest_empty_level": {"over_the_film's_valence_edge_eV": 2.86, "share_on_the_guest": 0.63}, "film's_strain_energy_eV": 7.51, "atoms_within_3.6_Å_of_the_guest_xyz": "H -0.70 1.49 -0.81; N 1.51 0.51 -1.35; C -1.96 -0.70 -0.46; H 1.42 0.62 1.58; H -2.39 0.01 0.29; N 1.48 -1.96 -0.56; C 1.92 1.51 1.15; Si 1.57 -1.01 -2.04; H 1.19 2.30 1.00; H -2.21 -1.72 -0.14; H -2.47 -0.46 -1.39; H -1.89 -1.18 1.94; Si 2.83 1.08 -0.41; H 1.75 -1.41 2.27; N -1.22 -1.57 2.60; H -0.47 1.42 2.99; N 0.33 -1.43 -3.16; Si 3.06 -1.80 0.27"}, "hops": [{"top_eV": 2.28, "top_is": "the highest point of a pull or a band, as no saddle converged", "neighbours_at_the_top_Å": "N 1.93, H 2.05, C 2.12, H 2.51, N 2.79", "next_site_eV": 0.57, "neighbours_there_Å": "H 1.74, N 1.96, C 2.13, H 2.20", "guest_moves_Å": 1.9, "film's_largest_move_Å": 2.5}, {"top_eV": 2.5, "top_is": "the highest point of a pull or a band, as no saddle converged", "neighbours_at_the_top_Å": "H 1.83, N 2.08, C 2.13, H 2.22, N 2.52", "next_site_eV": 0.24, "neighbours_there_Å": "H 1.80, N 1.96, C 2.12, H 2.51, Si 2.57", "guest_moves_Å": 0.3, "film's_largest_move_Å": 3.0}, {"top_eV": 2.44, "top_is": "the highest point of a pull or a band, as no saddle converged", "neighbours_at_the_top_Å": "H 1.74, H 1.81, C 2.10", "next_site_eV": 0.34, "neighbours_there_Å": "H 1.78, H 1.79, N 2.16, C 2.18, H 2.55", "guest_moves_Å": 2.5, "film's_largest_move_Å": 3.1}, {"top_eV": 1.81, "top_is": "the highest point of a pull or a band, as no saddle converged", "neighbours_at_the_top_Å": "H 1.78, H 1.93, N 2.21, H 2.29, N 2.65", "next_site_eV": 0.59, "neighbours_there_Å": "H 1.76, H 1.82, H 2.07, H 2.18, N 2.22, N 2.53", "guest_moves_Å": 3.9, "film's_largest_move_Å": 3.7, "lesser_sites_passed": 2}, {"top_eV": 2.05, "top_is": "the highest point of a pull or a band, as no saddle converged", "neighbours_at_the_top_Å": "H 1.77, H 1.80, H 2.06, N 2.25, N 2.49, Si 2.59", "next_site_eV": 1.37, "neighbours_there_Å": "H 1.77, H 1.80, H 2.12, N 2.22, Si 2.54, N 2.58, N 2.88", "guest_moves_Å": 1.7, "film's_largest_move_Å": 1.6}, {"top_eV": 2.37, "top_is": "the highest point of a pull or a band, as no saddle converged", "neighbours_at_the_top_Å": "H 1.78, H 1.80, N 2.22, N 2.28, H 2.46", "next_site_eV": 1.94, "neighbours_there_Å": "H 1.79, H 1.84, N 2.12, H 2.22, N 2.42", "guest_moves_Å": 2.3, "film's_largest_move_Å": 2.9, "lesser_sites_passed": 1}], "film's_bonds_changed_at_the_end": {"broken": {"Si–H": 2}, "made": {"Si–N": 1, "Si–C": 1}}, "lasting_change_in_the_film_eV": 1.19}}, "cell 4": {"search": "9 paths that a learned potential proposed, 288 pulls (95 of them drawing together atoms of the film that had lost a bond) and 14 bands met 283 sites and 42 converged saddles, in 20,343 force calls, of which the last 7,454 gained little or nothing.", "barrier_eV": {"r²SCAN": 5.25, "r²SCAN+rVV10": 5.2, "PBEsol": 5.09, "HSE06": 5.4, "DD-PBE0": 5.43}, "r²SCAN": {"lowest_site": {"film's_bonds_changed": {"broken": {"Si–C": 3, "N–H": 1}, "made": {"Si–N": 1, "Si–H": 1}}, "neighbours_Å": "C 2.04, C 2.18, C 2.32, Si 2.58", "guest's_Bader_charge_e": 1.6, "cell's_moment_μB": 1.0, "guest's_Hirshfeld_moment_μB": 0.79, "highest_filled_level": {"over_the_film's_valence_edge_eV": 0.98, "share_on_the_guest": 0.63}, "lowest_empty_level": {"over_the_film's_valence_edge_eV": 2.0, "share_on_the_guest": 0.59}, "film's_strain_energy_eV": 5.67, "atoms_within_3.6_Å_of_the_guest_xyz": "C 0.65 1.93 -0.07; C -2.10 -0.57 -0.07; C 1.95 -0.71 -1.05; H -1.95 -1.05 -1.06; Si 0.91 0.33 2.39; Si 2.16 1.18 -1.03; Si -0.69 2.65 -1.19; N -0.89 1.59 -2.55; H -1.87 2.53 0.91; Si -3.10 1.00 -0.51; C -2.21 2.59 -0.13; H 0.53 -0.80 3.30; H -0.24 -1.21 -3.22; H 0.35 1.52 3.13; Si 3.13 -1.68 0.09; H -1.88 1.42 -2.68"}, "highest_top": {"distance_from_the_lowest_site_Å": 7.7, "film's_bonds_changed_since_then": {"broken": {"Si–N": 1, "Si–H": 1}, "made": {"Si–C": 2}}, "neighbours_Å": "H 1.75, H 1.94, H 2.13, H 2.21, Si 2.44, C 2.58, N 2.63, Si 2.83", "guest's_Bader_charge_e": 1.55, "cell's_moment_μB": 1.0, "guest's_Hirshfeld_moment_μB": 1.51, "lowest_empty_level": {"over_the_film's_valence_edge_eV": 1.62, "share_on_the_guest": 0.57}, "film's_strain_energy_eV": 7.9, "atoms_within_3.6_Å_of_the_guest_xyz": "H 0.00 1.58 -0.74; H -1.11 0.95 1.27; H 1.70 0.80 1.01; H -1.86 0.47 -1.10; C -1.89 -0.60 -1.42; Si -1.31 -2.06 -0.16; C 2.41 0.12 0.48; C 0.66 -2.46 -0.43; N -1.55 -1.51 1.50; H 2.70 0.56 -0.48; Si 2.17 -1.77 0.45; N 0.46 -0.79 -2.84; Si -2.25 0.02 2.14; H 1.32 2.89 0.70; H -2.96 -0.81 -1.33; Si 0.90 -2.38 -2.27; H 0.80 1.21 3.14; H 3.26 0.23 1.16; Si -1.27 -0.37 -3.26"}, "hops": [{"top_eV": 2.81, "neighbours_at_the_top_Å": "H 1.79, H 1.95, C 2.23, N 2.28, Si 2.50, C 2.65, C 2.84", "next_site_eV": 0.99, "neighbours_there_Å": "H 1.99, C 2.11, C 2.23, C 2.34, N 2.49, Si 2.60", "guest_moves_Å": 0.5, "film's_largest_move_Å": 2.9, "lesser_sites_passed": 4}, {"top_eV": 1.84, "neighbours_at_the_top_Å": "H 1.96, C 2.13, H 2.15, C 2.27", "next_site_eV": 1.02, "neighbours_there_Å": "H 1.92, C 2.26, N 2.30, C 2.35", "guest_moves_Å": 1.8, "film's_largest_move_Å": 1.7, "lesser_sites_passed": 1}, {"top_eV": 2.88, "neighbours_at_the_top_Å": "H 1.95, H 1.97, N 2.13, C 2.25, C 2.29, H 2.45", "next_site_eV": 0.92, "neighbours_there_Å": "H 1.98, H 2.00, N 2.07, C 2.14, C 2.28", "guest_moves_Å": 0.2, "film's_largest_move_Å": 2.8}, {"top_eV": 1.76, "neighbours_at_the_top_Å": "H 1.78, H 1.88, N 1.96, C 2.02", "next_site_eV": 0.83, "neighbours_there_Å": "H 1.78, N 1.95, H 1.95, N 2.29, C 2.37", "guest_moves_Å": 2.0, "film's_largest_move_Å": 2.1, "lesser_sites_passed": 3}, {"top_eV": 5.25, "neighbours_at_the_top_Å": "H 1.75, H 1.94, H 2.13, H 2.21, Si 2.44, C 2.58, N 2.63, Si 2.83", "next_site_eV": 2.37, "neighbours_there_Å": "H 1.78, H 1.93, H 1.95, N 2.28, N 2.32, C 2.54, N 2.58", "guest_moves_Å": 7.5, "film's_largest_move_Å": 5.8, "lesser_sites_passed": 5}, {"top_eV": 3.47, "neighbours_at_the_top_Å": "H 1.75, H 1.86, H 1.90, C 2.27, N 2.86, N 2.95", "next_site_eV": 3.16, "neighbours_there_Å": "H 1.77, H 1.89, H 1.91, C 2.29, N 2.32, C 2.62", "guest_moves_Å": 1.6, "film's_largest_move_Å": 2.0}], "film's_bonds_changed_at_the_end": {"broken": {"Si–N": 1, "Si–H": 1}, "made": {"Si–C": 2}}, "lasting_change_in_the_film_eV": 1.19}}}, "doubts": ["Some of these results are doubtful; see the notes after them."], "notes_on_the_results": {"doubts": ["The highest top in cell 1 is the highest point of a pull or a band, as no saddle converged, so it's rough.", "The highest top in cell 3 is the highest point of a pull or a band, as no saddle converged, so it's rough.", "In cell 3 the guest leaves the film damaged, so a lower way probably exists, which may be a collective one.", "In the single step over the highest top in cell 3, one of the film's atoms moves 3.0 Å, and the guest only 0.3 Å. That may be what frees the guest, or a lower chain may avoid it.", "At the highest top in cell 4, in r²SCAN, r²SCAN+rVV10, HSE06 and DD-PBE0, much of the spin lies in the film, away from the guest.", "At the highest top in cell 4, the state in HSE06 and DD-PBE0 has a moment of about 3 μB, but the structure was found with 1.", "In cell 4 the guest leaves the film damaged, so a lower way probably exists, which may be a collective one."]}, "run_times": ["further relaxations at one charge, in r²SCAN at the searches' cutoff, in our DFT code (141 atoms): 239 s on one H200.", "a stretch of the search for hops, in r²SCAN at the searches' cutoff, in our DFT code, 3 runs (141 atoms): 899 to 2,397 s each on one H200.", "searches for saddles and their ends with a learned potential, and not DFT, 8 runs (141 atoms): 901 to 1,151 s each on one shared H100.", "single points in r²SCAN, with the search for lower states, in our DFT code, 16 runs (140 to 141 atoms): 101 to 982 s each on 8 vCPUs (AMD EPYC 9755).", "single points in r²SCAN, then r²SCAN+rVV10, then PBEsol, with the search for lower states, in our DFT code, 10 runs (141 atoms): 172 to 349 s each on 8 vCPUs (AMD EPYC 9755).", "single points in HSE06, then DD-PBE0, with the search for lower states, in our DFT code, 3 runs (141 atoms): 550 to 799 s each on 16 vCPUs (AMD EPYC 9755, Intel Xeon 6975P-C).", "relaxations of the film with the guest taken out, in r²SCAN at the searches' cutoff, in our DFT code, 4 runs (140 atoms): 309 to 600 s each on 4 vCPUs (AMD EPYC 9755).", "further relaxations at one charge, in r²SCAN at the searches' cutoff, in our DFT code, 3 runs (141 atoms): 199 to 230 s each on one H100.", "a stretch of the search for hops, in r²SCAN at the searches' cutoff, in our DFT code, 7 runs (141 atoms): 684 to 4,232 s each on one H100.", "saddles from proposed paths, in r²SCAN at the searches' cutoff, in our DFT code, 3 runs (141 atoms): 261 to 644 s each on one H100.", "bands that could complete a lower chain, in r²SCAN at the searches' cutoff, in our DFT code, 2 runs (141 atoms): 34 to 68 s each on one H100.", "single points in HSE06, then DD-PBE0, with the search for lower states, in our DFT code, 7 runs (141 atoms): 25 to 43 s each on one H100."]}